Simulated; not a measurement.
{"formula": "Li2SrBe4O6", "space_group": "P4/ncc", "property": "orbital make-up of the electronic states", "method": {"name": "r²SCAN, with Löwdin's projections of the states", "program": "our DFT code", "known_error": "In our tests on 61 crystals, our DFT code and VASP agreed within 0.05 eV on a centre and 1 point on a share nine times in ten, but another choice of orbitals often changes a share by 10 to 60% of itself, and typically moves a centre by 0.1 eV, or by 0.3 for an early metal's d and 0.7 for a metal's p."}, "notes": ["Our DFT code projects the states on free atoms' orbitals, made orthogonal by Löwdin's method, and our own script averages over energy, so counts and shares are approximate.", "A shell's centre is the mean energy of the middle 80% of its filled states, over all its element's atoms, and its marks are the means around their 10% and 90% points. Its count includes its share of the bonds, so a formally empty shell has one too.", "What a shell has below the lowest energy that is counted, as in the 2s bands of N, O and F, is left out, so its count can be short.", "Energies are from the valence-band top, and states are counted down to −12 eV. A shell may have gaps between its marks, so its centre is a mean and needn't be a level. Weight in a distant band can pull a mark far out, and the centre too.", "The shares of the highest filled and the lowest empty state are means over any states that are degenerate with them. Those within 0.3 eV can differ, since a flatter band nearby can outweigh that state.", "The rest of the states lies in shells that aren't named, such as most elements' outer s, or in no orbital, as between the atoms. Most metals' empty p shells aren't projected on, so their neighbours' counts and shares take in part of that weight.", "The empty d shell of Sr is projected on for the shares, and not for the counts.", "The d shell of Sr is wide enough to take in part of the neighbours' states, so its weight in the filled states can be too high.", "The remaining notes are on the crystal's structure and ground state.", "The gap in r²SCAN is typically 20 to 30% too narrow, by our tests."], "values": {"filled_shells": {"O 2p": {"electrons_per_atom": 5.1, "centre_eV": -2.13, "lower_mark_eV": -4.7, "upper_mark_eV": -0.4}}, "shares_within_0.3_eV_of_the_valence_band_top_percent": {"O 2p": 96, "Sr 4d": 1, "the rest": 2}, "shares_within_0.3_eV_of_the_conduction_band_bottom_percent": {"Sr 4d": 81, "O 2p": 6, "the rest": 13}, "shares_of_the_highest_filled_state_percent": {"O 2p": 98, "the rest": 2}, "shares_of_the_lowest_empty_state_percent": {"Sr 4d": 82, "O 2p": 5, "the rest": 13}}, "structure": {"origin_choice": 2, "cell": {"a": 7.15, "c": 8.895}, "sites": [["Li", "8f", 0.131, 0.869, 0.25], ["Sr", "4c", 0.25, 0.25, 0.1526], ["Be", "16g", 0.0309, 0.6194, 0.0782], ["O", "8f", 0.5916, 0.4084, 0.25], ["O", "16g", 0.0036, 0.6622, 0.5421]], "relaxed_in": "r²SCAN", "starting_structure": "a calculated one from the Open Quantum Materials Database"}, "ground_state": {"method": "r²SCAN", "program": "our DFT code", "energy_above_hull_meV_per_atom": 0, "magnetic_order": "none"}, "run_times": {"this_property": ["Our DFT code, r²SCAN single point with density of states, 2 runs (52 atoms, 48 k-points, 448-point k-mesh for the density of states): 46 to 65 s each on 16 vCPUs (Intel Xeon).", "Of these, the runs added for the analysis of the shells (methods run: r²SCAN) used 17 vCPU-minutes.", "Of these, the runs added for the analysis of the band edges (methods run: r²SCAN) used 12 vCPU-minutes.", "A calculation may also rest on runs that weren't added for it."]}}